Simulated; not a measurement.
{"formula": "Cs2Te2", "space_group": "Pbam", "property": "lattice thermal conductivity", "of": {"temperature_K": 300}, "method": {"name": "the phonons' Boltzmann equation with three-phonon, four-phonon and isotope scattering, and wave-like tunnelling between branches, on forces from r²SCAN+rVV10", "program": "Our DFT code, phono3py 4.13 and FourPhonon 1.3, with our own scripts for the force constants", "known_error": "In our tests near 300 K, some in PBEsol, crystals that were too anharmonic for this method or had imaginary modes came out at 0.3 to 4 times the measured value."}, "notes": ["Wavevectors q are in the reciprocal axes of the conventional cell.", "The values leave out spin–orbit coupling.", "The remaining notes are on the crystal's structure and ground state.", "The gap in r²SCAN+rVV10 is typically 20 to 30% too narrow, by our tests."], "caution": "Some of these results are doubtful; see the notes after them.", "values": {"conductivity_W_per_m_K": null}, "structure": {"cell": {"a": 6.075, "b": 11.538, "c": 4.993}, "sites": [["Cs", "4g", 0.1645, 0.1379, 0], ["Te", "4h", 0.1374, 0.4024, 0.5]], "relaxed_in": "r²SCAN+rVV10", "starting_structure": "a calculated one from the Materials Project"}, "ground_state": {"method": "r²SCAN+rVV10", "program": "our DFT code", "energy_above_hull_meV_per_atom": 0, "magnetic_order": "none"}, "notes_on_the_results": {"notes": ["The conductivity isn't settled, since in displacements as large as thermal motion's at 300 K the cubic forces are 30.2% of the harmonic ones, and we trust force constants of the lattice at rest only up to 30%. Its phonons' widths are on average 3.7% of their frequencies. The fitted force constants give no imaginary phonon.", "The solution itself came to 0.53 W/(m K), as a mean over directions. That and the figures below may be far off, and count as no values. In our tests, crystals that were too anharmonic mostly came out at 0.4 to 0.9 times their measured conductivities, but CuI at 4 times. The force constants were fitted to the forces in 140 randomly displaced supercells, with Born charges found by perturbation theory in our DFT code with r²SCAN.", "By direction, the solution came to 0.52 W/(m K) along a, 0.53 along b and 0.55 along c.", "The heat capacity is 0.94 MJ/(m³ K). In displacements as large as classical thermal motion's, the cubic forces are 30% of the harmonic ones. The strongest bonds set that figure, which says little of a loosely held atom. Over all the modes, most of which carry little heat, the phonons' widths are on average 3.7% of their frequencies. Four-phonon collisions make 13% of the scattering of those that carry the heat.", "Half of the heat is carried by phonons below 26 cm⁻¹, and nine tenths below 61, in a spectrum that reaches 174 and whose widest gap runs from 99 to 171. Half is carried by free paths of over 7.0 nm, in modes that hold 2.4% of the heat capacity. Half is carried by phonons that are faster than 1.2 km/s, and half by those that live longer than 5.3 ps. These medians follow whichever modes still carry the heat, so more scattering can raise them.", "By frequency, in steps of 10 cm⁻¹ from zero, the shares of the heat are 15, 22, 21, 16, 9, 7 and 6%, with 5% above 70. By branch, counted from the lowest at each wavevector, the first 6 carry 25, 15, 22, 6, 7 and 3%, and the other 18 together 21%.", "These are the 8 modes with the largest shares of the heat on this mesh of 1,365 wavevectors, each with its number of equivalent wavevectors, its frequency, speed and lifetime, and their joint share: branch 3 at q = (0, 0, 1/15), ×2, 11 cm⁻¹, 2.4 km/s, 78 ps, 3.2%; branch 1 at q = (1/13, 1/7, 1/15), ×8, 10 cm⁻¹, 1.3 km/s, 57 ps, 2.0%; branch 1 at q = (1/13, 0, 1/15), ×4, 8 cm⁻¹, 1.3 km/s, 96 ps, 1.9%; branch 3 at q = (1/13, 1/7, 0), ×4, 14 cm⁻¹, 2.3 km/s, 29 ps, 1.7%; branch 3 at q = (1/13, 0, 0), ×2, 9 cm⁻¹, 2.2 km/s, 50 ps, 1.7%; branch 1 at q = (0, 1/7, 1/15), ×4, 8 cm⁻¹, 1.3 km/s, 82 ps, 1.6%; branch 3 at q = (0, 1/7, 0), ×2, 10 cm⁻¹, 2.4 km/s, 42 ps, 1.6%; branch 3 at q = (1/13, 1/7, 1/15), ×8, 18 cm⁻¹, 2.4 km/s, 9.9 ps, 1.2%. The modes nearest Γ also stand for the longer waves that the mesh misses, so their shares, and those of the lowest frequencies, depend on the mesh.", "It would be 16% higher without four-phonon scattering, the same with one isotope of each element, and 1% lower by relaxation times, which treat every collision as resisting the flow. Tunnelling between modes gives 14% of it, or 0.07 W/(m K), which is left out of the shares of the heat above. Our own correction for the longest sound waves, which phono3py's mesh samples poorly, gives 8% of the conductivity. In grains of 100 nm, whose walls scatter every phonon, it is 0.46 W/(m K), or 87% as much. That includes 0.07 W/(m K) of tunnelling, which was calculated again with the walls' scattering added to the modes' widths. Of the heat in those grains, tunnelling aside, half is carried below 30 cm⁻¹ and nine tenths below 63, and the lowest three branches carry 56%. Tunnelling isn't calculated again for the mean values without four-phonon scattering and with one isotope of each element, but is held at 0.07 W/(m K).", "By the fitted force constants, the lowest optical mode at Γ is 27 cm⁻¹, moving the atoms mostly along a, with 68% of its kinetic energy on Te and 32% on Cs; and the lowest mode of the waves that double the cell, at q = (0, 1/2, 0), is 19 cm⁻¹, moving the atoms mostly along a, with 55% of its kinetic energy on Te and 45% on Cs. Under 40 cm⁻¹ the fit can be off by tens of cm⁻¹, and can hide a weak instability. A mode can be low because its atoms are heavy, so these shares needn't show which atom is held most loosely.", "A separate calculation of its harmonic spectrum, by frozen waves, found no imaginary mode at its own wavevectors.", "The remaining notes are on the crystal's structure and ground state.", "Only estimates put some other structures of this formula higher, so one may still be lower. They rest on stored DFT results in our DFT code's r²SCAN and VASP's r²SCAN, shifted by a fit to the scale of our DFT code's r²SCAN+rVV10. Only the shift depends on structures that a learned potential relaxed."]}, "run_times": {"this_property": ["Drawing of randomly displaced supercells: 1 s on 4 vCPUs (AMD EPYC).", "Our DFT code, r²SCAN+rVV10 single point, 144 runs: from 8 s (24 atoms, 8 k-points) to 47 s (40 atoms, 8 k-points) on 16 vCPUs, summing to 31 min.", "Our DFT code, r²SCAN DFPT permittivity and Born charges with their ground state (8 atoms, 64 k-points, further k-points of its own for the field's response): 33 s on 16 vCPUs (AMD EPYC).", "phono3py and FourPhonon, phonon Boltzmann transport with three-phonon scattering and randomly sampled four-phonon processes, after a fit of force constants to given forces (8 atoms, 1,365 three-phonon q-points): 3.1 min on 16 vCPUs (AMD EPYC).", "Together these used 9.3 vCPU-hours."]}}